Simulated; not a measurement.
{"formula": "La4MgTi3O12", "space_group": "P-1", "property": "a calculation that gave no result", "of": {"calculation": "magnetocrystalline anisotropy", "settings": {"functional": "r2SCAN", "self-consistent": false}}, "method": {"name": "magnetocrystalline anisotropy, for the crystal as relaxed in r²SCAN+U (U = 1.4 eV on Ti)", "program": "dft"}, "notes": ["The remaining notes are on the crystal's structure and ground state.", "r²SCAN+U can choose the wrong magnetic order, or give one to a crystal that really has none.", "A U can give moments to a compound with one d electron that really has none, as it does the metal SrVO₃, and VO₂, whose ions really pair."], "caution": "The crystal's structure or ground state is in some doubt; see the notes after the results.", "structure": {"cell": {"a": 5.6, "b": 5.631, "c": 7.894, "alpha": 89.15, "beta": 90, "gamma": 89.62}, "sites": [["La", "2i", 0.0107, 0.4543, 0.2476], ["La", "2i", 0.496, 0.9628, 0.2489], ["Mg", "1a", 0, 0, 0], ["Ti", "1b", 0, 0, 0.5], ["Ti", "1e", 0.5, 0.5, 0], ["Ti", "1h", 0.5, 0.5, 0.5], ["O", "2i", 0.0812, 0.9836, 0.7463], ["O", "2i", 0.2243, 0.7058, 0.0419], ["O", "2i", 0.2115, 0.6989, 0.4575], ["O", "2i", 0.2952, 0.204, 0.4574], ["O", "2i", 0.2929, 0.2215, 0.0432], ["O", "2i", 0.4191, 0.4868, 0.7569]], "relaxed_in": "r²SCAN+U (U = 1.4 eV on Ti)", "starting_structure": "a calculated one from the Materials Project"}, "ground_state": {"method": "r²SCAN+U", "program": "dft", "energy_above_hull_meV_per_atom": 2, "magnetic_order": "ferromagnetic", "kind_of_order_is_decided_in_this_method": false}, "notes_on_the_results": {"notes": ["The anisotropy is not settled, since second variation couldn't be solved, and self-consistent runs alone aren't made for an order of so low a symmetry. The finest k-mesh has 168 points, with a smearing of 0.1 eV.", "The remaining notes are on the crystal's structure and ground state.", "Learned potentials relaxed some other structures of this formula and put them higher, and DFT didn't calculate them, so one may still be lower.", "The magnetic order is undecided, since the lowest states are too close to rank with confidence.", "The gap depends on the order: in r²SCAN+U and on the same k-points, another state, with opposed spins and no net moment, has a gap that is 0.09 eV wider."]}, "run_times": {"this_calculation": ["r²SCAN single point with force-theorem magnetic anisotropy, stopped by an error (20 atoms, 64 k-points, spin-polarised): 51 s on 16 vCPUs (AMD EPYC).", "r²SCAN single point, 2 runs (20 atoms, spin-polarised): 35 s (64 k-points) and 57 s (168 k-points) on 16 vCPUs (AMD EPYC).", "pymatgen, Ewald sums of magnetic dipoles: 1 s on 4 vCPUs (AMD EPYC).", "Together these used 38 vCPU-minutes."]}}